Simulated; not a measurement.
{"formula": "MnGeP2", "space_group": "I-42d", "property": "each d shell's own U and V, and the gap and moments with them", "method": {"name": "linear response for U and V, starting from the crystal as relaxed in r²SCAN", "program": "dft", "settings": {"element": "Mn"}, "run_in": "PBEsol+U+V", "as_run": ["The DFT code calculated U and V by linear response in PBEsol, in the ground state's magnetic order and with no atom moved, and repeated that until they were self-consistent."], "by_quantity": ["band gap, spin moment of Mn: PBEsol with its own U and V"], "in_general": "U, the repulsion within a d shell, and V, that with the ligands' p shells, come from their occupations' response to shifted levels, self-consistently in PBEsol, on the ground state's structure and magnetic order. A U belongs to its functional and orbitals, here the 2+ ions'. Gaps missed measured ones by 0.7 eV on average. A 3d oxide's valence top can be falsely O p, as in LiCoO₂. The DFT code calculates the states, their responses and each U and V. Our own scripts take means, gaps and orbitals' shares from its outputs, and the middle of any V that it gives only as a range.", "caveats": ["U and V are calculated, but the orbitals on which they act were chosen here partly for giving gaps nearer to some measured ones, perhaps including this crystal's."]}, "notes": ["The DFT code calculated U and V by linear response in PBEsol, in the ground state's magnetic order and with no atom moved, and repeated that until they were self-consistent."], "structure": {"cell": {"a": 5.578, "c": 10.585}, "sites": [["Mn", "4a", 0, 0, 0], ["Ge", "4b", 0, 0, 0.5], ["P", "8d", 0.2631, 0.25, 0.125]], "relaxed_in": "r²SCAN", "starting_structure": "a calculated one from the Alexandria database"}, "values": {"mean_U_by_linear_response_in_eV": 6.24, "mean_V_to_the_ligands_by_linear_response_in_eV": 0.52, "band_gap_by_PBEsol+U+V_in_eV": 1.35, "largest_moment_of_an_atom_by_PBEsol+U+V_in_μB": 4.23, "d_share_of_the_valence-band_top_by_PBEsol+U+V_in_%": 15}, "notes_on_the_results": {"notes": ["U: Mn 6.24 eV. V: Mn–P 0.52 eV at 2.42 Å.", "Raising the d levels of one Mn atom drives electrons out of its shell at 0.111 per eV with the potential held, and at 0.0669 once the other electrons have responded. U is roughly the difference of those two rates' reciprocals.", "Occupations of the natural d orbitals, out of 1: Mn, 5.19 electrons, majority 0.98 × 5 and minority 0.11, 0.07 × 2, 0.02 × 2.", "Band gap: U and V give 1.35 eV, the same U alone gives 1.32 eV, and plain PBEsol gives 0.61 eV.", "Moments within atomic spheres, with U and V, with the same U alone and with neither, in turn: Mn 4.23, 4.26 and 3.58 μB.", "Within 0.3 eV of the k-mesh's band edges, the valence band is 76% P p and 15% Mn d, and the conduction band 45% P p, 15% Mn d and 40% other orbitals. Here d is counted on the 2+ ions' orbitals, and the other orbitals are all the rest, such as s bands and the other cations' empty shells."]}, "run_times": {"this_calculation": ["PBEsol+U+V self-consistent Hubbard parameters by DFPT with ground states and bands (8 atoms, 2×2×2 k-mesh, 9-point q-mesh, spin-polarised): 3.1 min on 16 vCPUs (Intel Xeon)."]}}